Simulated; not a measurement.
{"formula": "RaEuAgS3", "space_group": "C2/m", "property": "band gap", "method": {"name": "HSE06, without phonons or spin–orbit coupling", "program": "our DFT code", "known_error": "In our tests on three rock-salt chalcogenides of divalent europium, HSE06's gap was 1 to 1.5 eV narrower than the measured one, and we have no test on its other compounds."}, "notes": ["The least direct gap is taken within one spin.", "With divalent europium this gap depends on the code: VASP's is usually about 0.3 eV narrower than our DFT code's.", "HSE06 with spin–orbit coupling isn't set up here for magnets.", "Spin–orbit coupling, which is left out, may change this gap.", "Coordinates of k are in the reciprocal axes of the conventional cell.", "The remaining notes are on the crystal's structure and ground state.", "Nearly all the compounds of Ra from which the hull is built are copies of like elements' compounds, so a missing competing phase is likelier than usual.", "r²SCAN can make the volume of a compound of divalent Eu 5% too small."], "caution": "The crystal's structure or ground state is in some doubt; see the notes after the results.", "values": {"band_gap_eV": 0.18, "gap_type": "indirect, but nearly direct", "valence_top_at": "zone-boundary point k = (0.5, 0.5, 0)", "conduction_bottom_at": "zone-boundary point k = (0.5, 0.5, −0.5)", "least_direct_gap_eV": 0.2, "least_direct_gap_at": "zone-boundary point k = (0.5, 0.5, −0.5)", "band_gap_with_spin_orbit_eV": null}, "structure": {"cell": {"a": 17.372, "b": 4.224, "c": 8.766, "beta": 104.52}, "sites": [["Ag", "4i", 0.0027, 0, 0.7], ["Ra", "4i", 0.3619, 0, 0.9332], ["Eu", "4i", 0.3363, 0, 0.4195], ["S", "2a", 0, 0, 0], ["S", "2d", 0, 0.5, 0.5], ["S", "4i", 0.1661, 0, 0.3638], ["S", "4i", 0.1664, 0, 0.7985]], "relaxed_in": "r²SCAN+rVV10", "starting_structure": "a guess, made by putting other elements into another crystal's structure, with its cell estimated from like compounds, by learned potentials and a fit to DFT's volumes"}, "ground_state": {"method": "r²SCAN+rVV10", "program": "our DFT code", "energy_above_hull_meV_per_atom": 29, "band_gap_eV": 0.0, "band_gap_with_spin_orbit_eV": 0.0, "magnetic_order": "ferromagnetic", "kind_of_order_is_decided_in_this_method": false}, "notes_on_the_results": {"notes": ["Both edges belong to the majority spin.", "The remaining notes are on the crystal's structure and ground state.", "The magnetic order is undecided, since the lowest states are too close to rank with confidence.", "r²SCAN puts europium's filled 4f states too high, which often closes a gap, and then makes its magnetic order unreliable. In that functional the crystal's electrons nearly fill whole bands, so the real one may well be a semiconductor.", "r²SCAN+rVV10 can choose the wrong magnetic order in a metal."]}, "run_times": {"this_property": ["Our DFT code, HSE06 single point with band energies, 3 runs (12 atoms, 36 k-points, spin-polarised): from 33 s to 3.2 min (both of those: bands at 13 k-points) on 32 vCPUs, summing to 5.2 min.", "Our DFT code, PBEsol+U single point, 2 runs (12 atoms, 10 k-points, spin-polarised): 56 to 59 s each on 4 vCPUs (Intel Xeon).", "Our DFT code, PBEsol+U search for the lowest filling of the orbitals (12 atoms, 10 k-points, spin-polarised, light settings): 7.2 min on 4 vCPUs (Intel Xeon).", "Together these used 3.4 vCPU-hours."]}}